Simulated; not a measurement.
{"formula": "Hf3RuIr2", "space_group": "Cmmm", "property": "plasma frequency and Fermi velocity", "method": {"name": "r²SCAN", "program": "The DFT code and BoltzTraP2 26.3.1", "known_error": "In our tests on 28 metals, its plasma frequencies missed the measured ones by 13% in the median and were mostly too high, most of all in the magnets Fe and FeSn, at 1.7 and 2.6 times the measured."}, "notes": ["BoltzTraP2 interpolated the bands from 2940 irreducible k-points. The sums over the Fermi surface are at 300 K, without spin–orbit coupling. The plasma frequency is Drude's, unscreened. All electrons are taken to have one mean free path λ, which isn't calculated. Correlations that make electrons heavier are left out.", "These are the figures of the magnetic order that is given, and can change much with that order.", "The remaining notes are on the crystal's structure and ground state.", "The magnetic orders were compared without spin–orbit coupling, which is strong on Ru, and can change which is lowest."], "caution": "The crystal's structure or ground state is in some doubt; see the notes after the results.", "structure": {"cell": {"a": 4.673, "b": 14.034, "c": 6.307}, "sites": [["Hf", "4k", 0, 0, 0.2507], ["Hf", "8n", 0, 0.3324, 0.2501], ["Ru", "4i", 0, 0.1672, 0], ["Ir", "2b", 0.5, 0, 0], ["Ir", "2c", 0.5, 0, 0.5], ["Ir", "4j", 0, 0.1661, 0.5]], "relaxed_in": "r²SCAN", "starting_structure": "a calculated one from the Alexandria database"}, "values": {"plasma_frequency_eV": 5.32, "rms_fermi_velocity_1e5_m_per_s": 5.65, "resistivity_times_mean_free_path_1e-16_ohm_m2": 10.4, "lowest_plasma_frequency_eV": 4.01, "highest_plasma_frequency_eV": 5.89, "resistivity_times_mean_free_path_along_best_axis_1e-16_ohm_m2": 8.61, "resistivity_times_mean_free_path_along_worst_axis_1e-16_ohm_m2": 17.5, "spin_polarisation_of_current_percent": 20}, "ground_state": {"method": "r²SCAN", "program": "dft", "energy_above_hull_meV_per_atom": 80, "magnetic_order": "ferromagnetic", "kind_of_order_is_decided_in_this_method": false}, "notes_on_the_results": {"notes": ["The plasma frequency is 5.89 eV along a, 5.85 along b and 4.01 along c, with a root mean square of 5.32.", "The resistivity times λ is 8.61 × 10⁻¹⁶ Ω m² along a, 8.72 along b and 17.5 along c, with a harmonic mean of 10.4.", "The mean plasma frequency is 4.12 eV for the majority spin and 3.37 eV for the minority spin, which add in squares. In these sums the two spins have 0.33 and 0.25 states per eV and atom, with root-mean-square velocities of 5.82 and 5.42 × 10⁵ m/s. With one relaxation time, the current's spin polarisation is 20%, in favour of the majority spin.", "The remaining notes are on the crystal's structure and ground state.", "The magnetic order is undecided, since the lowest states are too close to rank with confidence. DFT often gives a metal weak moments that the real one lacks, so this one's may not be real."]}, "run_times": {"this_property": ["r²SCAN single point with band energies, 16 runs (12 atoms, 432 k-points, spin-polarised): from 54 s (bands at 80 k-points) to 2.5 min (bands at 490 k-points) on 16 vCPUs, summing to 26 min.", "BoltzTraP2, band interpolation and Boltzmann transport, 5 runs (12 atoms): from 8 s (17 bands, 80 irreducible k-points) to 55 s (18 bands, 2,940 irreducible k-points) on 4 vCPUs, summing to 97 s.", "Together these used 7.0 vCPU-hours."]}}